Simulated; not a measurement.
{"formula": "IrIn2", "space_group": "Fddd", "property": "relaxed structure and formation energy", "method": {"name": "r²SCAN", "program": "our DFT code", "known_error": "On alloys and other crystals with few anions or none in our tests, it missed measured formation enthalpies by 0.05 eV per atom and volumes by 1.5% on average."}, "notes": ["A learned potential took the relaxation's first steps, and DFT finished it. No distortion of lower symmetry was looked for, except any that an order of spins or orbitals brings, so the crystal may be unstable against one.", "The values with spin–orbit coupling rest on a further run, with no atom moved. All the others leave it out. In our tests on six compounds, our DFT code and VASP differed by 0.01 eV per atom on average in the coupling's effect on the formation energy.", "The hull is built from a list of measured and predicted phases of these elements, in the same method. Most of those were relaxed by a learned potential and then loosely by DFT, which in a few left the potential's cell as it was.", "In our tests the cohesive energies of 22 transition metals missed by 0.4 eV per atom on average, and a compound carries its elements' errors in proportion.", "The states at the Fermi level are averaged over about 0.1 eV.", "A label such as In1 counts that element's sites, in the structure's order.", "The formation energy is relative to fcc Ir and tetragonal In.", "A real form can lie above another if it is made at high pressure or temperature. DFT can also misrank two forms, as r²SCAN puts rutile above anatase, and hcp Co above bcc."], "structure": {"origin_choice": 2, "cell": {"a": 5.356, "b": 9.92, "c": 18.046}, "sites": [["Ir", "16g", 0.125, 0.125, 0.256], ["In", "16f", 0.125, 0.2793, 0.125], ["In", "16g", 0.125, 0.125, 0.5388]], "relaxed_in": "r²SCAN", "before_relaxation": {"source": "a calculated one from the Materials Project", "space_group": "Fddd", "origin_choice": 2, "cell": {"a": 5.357, "b": 9.934, "c": 18.083}, "sites": [["Ir", "16g", 0.125, 0.125, 0.2558], ["In", "16f", 0.125, 0.2795, 0.125], ["In", "16g", 0.125, 0.125, 0.5393]]}}, "values": {"formation_energy_eV_per_atom": -0.252, "energy_above_hull_meV_per_atom": 29, "cohesive_energy_eV_per_atom": 4.23, "band_gap_eV": 0.0, "states_at_fermi_level_per_eV_per_atom": 0.49, "unenhanced_sommerfeld_coefficient_mJ_per_K2_per_mol_of_atoms": 1.16, "density_g_per_cm3": 11.69, "volume_Å3_per_atom": 19.98, "magnetic_order": "none", "formation_energy_with_spin_orbit_eV_per_atom": -0.241, "band_gap_with_spin_orbit_eV": 0.0, "states_at_fermi_level_with_spin_orbit_per_eV_per_atom": 0.51, "dimensions_of_bonding": 3, "is_polar": false, "nearest_neighbours_Å": {"Ir–In": 2.7}, "neighbours": {"Ir": "8 In at 2.70 to 2.88 Å and 2 Ir at 2.83 Å", "In1": "4 Ir (2 at 2.70 and 2 at 2.82 Å) and 9 In at 3.06 to 3.45 Å", "In2": "4 Ir (2 at 2.80 and 2 at 2.88 Å) and 9 In at 3.11 to 3.45 Å"}, "lowest_mixture_of_other_formulas": [{"formula": "Ir3In5", "space_group": "I4/m", "share_of_atoms": 0.667, "formation_energy_eV_per_atom": -0.263, "structure_is_from": "our own calculations"}, {"formula": "IrIn3", "space_group": "Pnma", "share_of_atoms": 0.333, "formation_energy_eV_per_atom": -0.269, "structure_is_from": "the Materials Project"}], "energy_above_that_mixture_meV_per_atom": 13}, "notes_on_the_results": {"notes": ["The crystal lies 29 meV per atom above another structure of this formula, one from Alexandria in space group Fm-3m. That structure has a formation energy of −0.282 eV per atom and 21.3 Å³ per atom, and is listed with 3 atoms in its primitive cell. On its own mesh of k-points, that structure's gap is zero in r²SCAN.", "The relaxed crystal is itself among the listed phases, one from the Materials Project, and the Materials Project or the COD lists a sample in its space group.", "No lower state came from starting with parallel or opposed spins."]}, "run_times": {"relaxation_and_ground_state": ["Our DFT code, r²SCAN single point, 7 runs (12 atoms): from 10 s (160 k-points, light settings) to 1.8 min (160 k-points, spin-polarised, light settings) on 4 vCPUs (AMD EPYC), summing to 6.5 min.", "Our DFT code, r²SCAN single point, 4 runs: from 6 s (12 atoms, 384 k-points) to 75 s (24 atoms, 80 k-points, spin-polarised, light settings) on 16 vCPUs, summing to 2.2 min.", "Our DFT code, r²SCAN relaxation (12 atoms, 192 k-points, 6 steps): 25 s on 16 vCPUs (AMD EPYC).", "Our DFT code, r²SCAN single point with band energies (12 atoms, 240 k-points, bands at 200 k-points): 22 s on 16 vCPUs (AMD EPYC).", "Our DFT code, r²SCAN single point with density of states (12 atoms, 81 k-points, 648-point k-mesh for the density of states): 7 s on 16 vCPUs (AMD EPYC).", "Our DFT code, r²SCAN+SOC single point with density of states (12 atoms, 81 k-points, 648-point k-mesh for the density of states): 1.9 min on 16 vCPUs (AMD EPYC).", "Together these used 1.8 vCPU-hours."]}}